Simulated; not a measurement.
{"formula": "K3InCl6", "space_group": "P2_1/c", "property": "spin–orbit splittings at the band edges", "method": {"name": "r²SCAN with spin–orbit coupling", "program": "dft", "known_error": "In our tests on 11 semiconductors with no atom heavier than tellurium, r²SCAN's split-off energies were typically 5% under the measured ones (in Carrier and Wei, arXiv:cond-mat/0403409), while its gaps are usually too narrow, and its spin splittings have had only one test against measurement (Sakano et al., arXiv:1205.3005)."}, "notes": ["The bands, and so the gap, were made self-consistent with spin–orbit coupling, with no atom moved.", "The crystal has an inversion, which with time reversal keeps every level twofold, so no band's spins are split.", "The remaining notes are on the crystal's structure and ground state.", "The gap of a halide in r²SCAN+rVV10 is typically 25 to 35% too narrow, by our tests."], "caution": "The crystal's structure or ground state is in some doubt; see the notes after the results.", "values": {"r²SCAN_gap_without_the_coupling_eV": 4.22, "r²SCAN_gap_with_the_coupling_eV": 4.22, "valence_top_at": "Γ", "conduction_bottom_at": "Γ", "valence_spin_splitting_meV": 0, "valence_spin_splitting_coefficient_α_eV_Å": 0, "conduction_spin_splitting_meV": 0, "conduction_spin_splitting_coefficient_α_eV_Å": 0}, "structure": {"cell": {"a": 12.704, "b": 7.592, "c": 12.062, "beta": 108.43}, "sites": [["K", "4e", 0.0934, 0.0579, 0.3543], ["K", "4e", 0.317, 0.5664, 0.2634], ["K", "4e", 0.3184, 0.0723, 0.1148], ["In", "2a", 0, 0, 0], ["In", "2d", 0.5, 0, 0.5], ["Cl", "4e", 0.0971, 0.2158, 0.5995], ["Cl", "4e", 0.122, 0.5007, 0.3749], ["Cl", "4e", 0.1349, 0.6781, 0.6566], ["Cl", "4e", 0.3469, 0.2111, 0.3923], ["Cl", "4e", 0.3475, 0.7061, 0.006], ["Cl", "4e", 0.4993, 0.6378, 0.8074]], "relaxed_in": "r²SCAN+rVV10", "starting_structure": "a measured one from the Crystallography Open Database"}, "ground_state": {"method": "r²SCAN+rVV10", "program": "dft", "energy_above_hull_meV_per_atom": 0, "magnetic_order": "none"}, "notes_on_the_results": {"notes": ["Without the coupling, neither edge is a threefold level that lies clear of the other bands, so no split-off energy is given.", "The remaining notes are on the crystal's structure and ground state.", "Learned potentials relaxed some other structures of this formula and put them higher, and DFT didn't calculate them, so one may still be lower."]}, "run_times": {"this_property": ["r²SCAN single point, 2 runs (40 atoms): 10 s (12 k-points) and 22 s (36 k-points) on 16 vCPUs (AMD EPYC).", "r²SCAN single point with band energies, 2 runs (40 atoms, 12 k-points): 13 s (bands at 5 k-points) and 44 s (bands at 56 k-points) on 16 vCPUs (AMD EPYC).", "r²SCAN+SOC single point with band energies (40 atoms, 12 k-points, with a search for the band edges over many further k-points): 58 s on 16 vCPUs (AMD EPYC).", "Together these used 39 vCPU-minutes."]}}